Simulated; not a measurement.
{"formula": "Ni2Cu3Ga", "space_group": "Cmcm", "property": "optical response and colour of a metal", "method": {"name": "r²SCAN", "program": "dft", "known_error": "In our tests on 21 metals, its reflectance near 633 nm missed the measured one by 4 percentage points in the median, but by 19 to 28 in copper, TiN and AuAl₂, and in an earlier test by 38 in VN."}, "notes": ["The spectrum is that of independent particles, without local fields or spin–orbit coupling. The free electrons' damping isn't calculated, but taken as 0.1 eV. The transitions between bands are smeared by 0.1 eV, and their lifetimes, which would smooth peaks and dips, are left out.", "A reflectance is a flat surface's at normal incidence, and the colour is that of its mirror reflection in daylight. They and ε are means over polarisations. The film is free-standing and has that mean ε, and the sunlight is AM1.5G. The sphere is far smaller than the wavelength, and a value for a range is a mean over photon energy.", "r²SCAN puts the filled d bands of Cu too high, so any transitions from them begin too low, in a true metal by some tenths of an eV.", "The lowest plasmon is taken as the first energy at which ε₁ rises through zero with an ε₂ under 2, or under 5 if that zero is sharp. The strongest peak of energy loss can lie far higher. Over 8 eV ε₁ often grazes zero, so the plasmon can be many eV wide, and another zero could have counted. Its energy hasn't been tested against measurement."], "values": {"unscreened_plasma_energy_of_free_electrons_eV": 5.24, "least_unscreened_plasma_energy_over_polarisations_eV": 4.87, "polarisation_of_plasmon_and_onset": "along c", "lowest_plasmon_eV": 13.53, "interband_onset_eV": null, "reflectance_percent": {"450 nm": 55, "550 nm": 59, "633 nm": 63, "650 nm": 63}, "permittivity_at_633_nm": {"ε1": -8.2, "ε2": 18}, "interband_ε2": {"0.5 eV": 67, "0.75 eV": 46, "1 eV": 38, "1.25 eV": 30, "1.5 eV": 23, "2 eV": 17, "3 eV": 10, "5 eV": 8.4}, "plasmonic_quality_−ε1/ε2_at_633_nm": 0.45, "colour_CIELAB": {"L*": 82, "a*": 1, "b*": 4, "C*": 4}, "sunlight_absorbed_by_an_opaque_piece_percent": 34, "daylight_through_a_10_nm_film_percent": 27, "width_of_hyperbolic_range_eV": 0.0, "absorption_of_a_small_sphere_in_water_um2_per_um3": {"400 to 700 nm": 19, "700 to 1350 nm": 4.4}, "mean_interband_ε2_from_800_to_2500_nm": 39}, "structure": {"cell": {"a": 2.628, "b": 12.796, "c": 8.155}, "sites": [["Ni", "4a", 0, 0, 0], ["Ni", "4c", 0, 0.2092, 0.25], ["Cu", "4c", 0, 0.8751, 0.25], ["Cu", "8f", 0, 0.3316, 0.0012], ["Ga", "4c", 0, 0.5459, 0.25]], "relaxed_in": "r²SCAN", "starting_structure": "a calculated one from the Alexandria database"}, "ground_state": {"method": "r²SCAN", "program": "dft", "energy_above_hull_meV_per_atom": 70, "magnetic_order": "none"}, "notes_on_the_results": {"notes": ["The free electrons' plasma energy is 5.24 eV (4.9 along a, 5.1 along b and 5.7 along c). The plasmon is given for light polarised along c, where the crystal conducts best. That polarisation's ε₁ first rises through zero at 4.45 eV, but with an ε₂ of 6.1 that is too damped to count as a plasmon. The lowest zero that is sharp, or has little loss, is the plasmon at 13.53 eV.", "Up to 8 eV, the mean ε₂ of the transitions between bands has a local peak of 8.8 at 5.2 eV. For light polarised along c, the ε₂ of the transitions between bands is already over 1 at 0.3 eV, the lowest energy that is looked at, so no onset is given. A clear window, in which it stays under 1 just above the plasmon, is looked for only where the plasmon lies under 5 eV.", "At 633 nm, depending on the polarisation, it reflects 60% along a, 62% along b and 66% along c, a contrast of 7 points by the unrounded values.", "Between 0.5 and 5 eV, a small sphere of it in water absorbs with its most prominent peak at 4.28 eV, where its cross-section for each volume is 59 μm² per μm³ and ε is −0.68 + 6.2i for the polarisation that absorbs most. The sphere's plasmon needs ε₁ near −3.5 and a small ε₂.", "From 5.05 eV to 5.37 eV, ε₁ is negative for one polarisation and positive for another, and that is the widest of several such stretches. But to count as hyperbolic it has to be larger in size than ε₂ in both, and no such range is 0.05 eV wide. Within that stretch it comes nearest at 5.26 eV, where ε is 1.7 + 9.4i along a, −1.4 + 9.0i along b and −1.4 + 8.0i along c."]}, "run_times": {"this_property": ["r²SCAN single point with independent-particle optics (12 atoms, 540 k-points, 270-point k-mesh for the optics, 175 bands, k·p interpolation between the k-points): 2.5 min on 4 vCPUs (Intel Xeon)."]}}